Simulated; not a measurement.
{"formula": "Y3RhPd2", "space_group": "Cmmm", "property": "relaxed structure and formation energy", "method": {"name": "r²SCAN", "program": "dft", "known_error": "On alloys and other crystals with few anions or none in our tests, it missed measured formation enthalpies by 0.05 eV per atom and volumes by 1.5% on average. Its competing phases and elements may have used any of our builds. Put on one zero, their energies agreed within 0.13 meV per atom in nine of ten, but about one magnetic run in fifty ended in another state."}, "notes": ["A learned potential took the relaxation's first steps, and DFT finished it. No distortion of lower symmetry was looked for, except any that an order of spins or orbitals brings, so the crystal may be unstable against one.", "The hull is built from a list of measured and predicted phases of these elements, in the same method. Most of those were relaxed by a learned potential and then loosely by DFT, which in a few left the potential's cell as it was.", "In our tests the cohesive energies of 22 transition metals missed by 0.4 eV per atom on average, and a compound carries its elements' errors in proportion.", "The states at the Fermi level are averaged over about 0.1 eV.", "A label such as Y1 counts that element's sites, in the structure's order.", "The formation energy is relative to hcp Y (ferromagnetic in r²SCAN, unlike the real metal; the moments lower that metal by about 40 meV per Y atom), fcc Rh and fcc Pd (ferromagnetic in r²SCAN, unlike the real metal; the moments lower that metal by about 10 meV per Pd atom).", "Our list of phases has no other structure of this formula, so none was compared."], "values": {"formation_energy_eV_per_atom": -0.884, "energy_above_hull_meV_per_atom": 21, "cohesive_energy_eV_per_atom": 5.22, "band_gap_eV": 0.0, "states_at_fermi_level_per_eV_per_atom": 0.5, "unenhanced_sommerfeld_coefficient_mJ_per_K2_per_mol_of_atoms": 1.17, "density_g_per_cm3": 7.71, "volume_Å3_per_atom": 20.92, "magnetic_order": "none", "dimensions_of_bonding": 3, "is_polar": false, "nearest_neighbours_Å": {"Y–Rh": 2.96, "Y–Pd": 2.99}, "neighbours": {"Y1": "2 Rh at 2.99 Å, 6 Pd (2 at 2.99, 2 at 3.01 and 2 at 3.02 Å) and 6 Y (1 at 3.43, 4 at 3.49 and 1 at 3.53 Å)", "Y2": "3 Rh (1 at 2.96 and 2 at 2.98 Å), 5 Pd (2 at 3.01, 2 at 3.03 and 1 at 3.05 Å) and 6 Y at 3.40 to 3.56 Å", "Rh": "8 Y (2 at 2.96, 4 at 2.98 and 2 at 2.99 Å), 4 Pd (2 at 3.47 and 2 at 3.48 Å) and 2 Rh at 3.47 Å", "Pd1": "8 Y (4 at 2.99 and 4 at 3.01 Å), 4 Rh at 3.47 Å and 2 Pd at 3.48 Å", "Pd2": "8 Y (4 at 3.02 and 4 at 3.05 Å) and 6 Pd (4 at 3.46 and 2 at 3.48 Å)", "Pd3": "8 Y (4 at 3.01 and 4 at 3.03 Å), 4 Pd (2 at 3.46 and 2 at 3.48 Å) and 2 Rh at 3.48 Å"}, "lowest_mixture_of_other_formulas": [{"formula": "YPd", "space_group": "Cmcm", "share_of_atoms": 0.667, "formation_energy_eV_per_atom": -0.921, "structure_is_from": "the Materials Project"}, {"formula": "YRh", "space_group": "Pm-3m", "share_of_atoms": 0.333, "formation_energy_eV_per_atom": -0.874, "structure_is_from": "the Materials Project"}], "energy_above_that_mixture_meV_per_atom": 21}, "structure": {"cell": {"a": 4.906, "b": 14.702, "c": 6.96}, "sites": [["Y", "4k", 0, 0, 0.2461], ["Y", "8n", 0, 0.3314, 0.2442], ["Rh", "4i", 0, 0.1665, 0], ["Pd", "2b", 0.5, 0, 0], ["Pd", "2c", 0.5, 0, 0.5], ["Pd", "4j", 0, 0.1659, 0.5]], "relaxed_in": "r²SCAN", "before_relaxation": {"source": "a calculated one from the Alexandria database", "space_group": "Cmmm", "cell": {"a": 4.948, "b": 14.839, "c": 6.955}, "sites": [["Y", "4k", 0, 0, 0.2461], ["Y", "8n", 0, 0.3312, 0.2442], ["Rh", "4i", 0, 0.1661, 0], ["Pd", "2b", 0.5, 0, 0], ["Pd", "2c", 0.5, 0, 0.5], ["Pd", "4j", 0, 0.1658, 0.5]]}}, "notes_on_the_results": {"notes": ["The relaxed crystal is itself among the listed phases, one from Alexandria.", "No lower state came from starting with parallel or opposed spins."]}, "run_times": {"relaxation_and_ground_state": ["The learned potential PET-MAD, first guess at the structure, which DFT may not use (12 atoms): 15 s on 4 vCPUs (AMD EPYC).", "r²SCAN single point, 7 runs (12 atoms): from 14 s (144 k-points, light settings) to 39 s (144 k-points, spin-polarised, light settings) on 4 vCPUs (AMD EPYC), summing to 2.9 min.", "r²SCAN single point, 5 runs: from 11 s (12 atoms, 360 k-points) to 30 s (24 atoms, 72 k-points, spin-polarised, light settings) on 16 vCPUs (AMD EPYC), summing to 1.9 min.", "r²SCAN relaxation, 2 runs (12 atoms): 14 s (144 k-points, 5 steps) and 16 s (360 k-points, 4 steps) on 16 vCPUs (AMD EPYC).", "r²SCAN single point with band energies (12 atoms, 200 k-points, bands at 190 k-points): 14 s on 16 vCPUs (AMD EPYC).", "Together these used 54 vCPU-minutes."]}}